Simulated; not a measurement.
{"formula": "Sr2Au4Al3Ge", "space_group": "P-4m2", "property": "Mössbauer parameters", "of": {"nucleus": "197Au"}, "method": {"name": "r²SCAN", "program": "dft", "known_error": "Those of linear gold(I) were 11 to 38% too small, and those of square-planar gold(III) up to 1.9 mm/s off, most of all where the measured one is near zero."}, "notes": ["Spin–orbit coupling is left out, which can move the gradients at and beside Au. In our tests it moved some heavy elements' by next to nothing, and Bi's in Bi₂Se₃ by over half.", "Where the asymmetry is near 1, the signs and Vzz's axis say little.", "The line was fitted to shifts from −1.47 to +2.45 mm/s, so one outside that range may be further off."], "caution": "Some of these results are doubtful; see the notes after them.", "structure": {"cell": {"a": 4.491, "c": 10.548}, "sites": [["Sr", "2g", 0, 0.5, 0.2521], ["Au", "1a", 0, 0, 0], ["Au", "1b", 0.5, 0.5, 0], ["Au", "2g", 0, 0.5, 0.6335], ["Al", "1c", 0.5, 0.5, 0.5], ["Al", "2g", 0, 0.5, 0.8776], ["Ge", "1d", 0, 0, 0.5]], "relaxed_in": "r²SCAN", "starting_structure": "a calculated one from the Alexandria database"}, "values": {"sites": {"Au1": {"isomer_shift_mm_per_s": null, "quadrupole_splitting_mm_per_s": 0.31, "Vzz_1e21_V_per_m2": 2.95, "asymmetry": 0, "Vzz_axis": "along c"}, "Au2": {"isomer_shift_mm_per_s": null, "quadrupole_splitting_mm_per_s": 0.55, "Vzz_1e21_V_per_m2": 5.16, "asymmetry": 0, "Vzz_axis": "along c"}, "Au3": {"isomer_shift_mm_per_s": null, "quadrupole_splitting_mm_per_s": 0.31, "Vzz_1e21_V_per_m2": 2.65, "asymmetry": 0.82, "Vzz_axis": "at right angles to c"}}}, "ground_state": {"method": "r²SCAN", "program": "dft", "energy_above_hull_meV_per_atom": 55, "magnetic_order": "none"}, "notes_on_the_results": {"notes": ["The parameters are for atoms at rest. Velocities are for the γ ray of 77.3 keV. The splitting has the sign of eQVzz, for the ground level's tabulated quadrupole moment Q of +547 mb (Stone, IAEA, INDC(NDS)-0833, 2021). A site's number counts its element's sites in the structure's order.", "At Au1 the isomer shift comes out as +4.65 mm/s.", "At Au2 the isomer shift comes out as +4.64 mm/s.", "At Au2, a coarser mesh of k-points changes the quadrupole splitting by 0.07 mm/s.", "At Au3 the isomer shift comes out as +4.82 mm/s.", "At Au3, a coarser mesh of k-points changes the quadrupole splitting by 0.03 mm/s.", "By Löwdin's projections in the DFT code, Au1's d orbitals hold 9.60 electrons, and dxy + dx²−y² − (dxz + dyz)/2 − dz² is 0.00, with z along the axis of Vzz; Au2's d orbitals hold 9.61 electrons, and dxy + dx²−y² − (dxz + dyz)/2 − dz² is −0.01, with z along the axis of Vzz; Au3's d orbitals hold 9.55 electrons, and dxy + dx²−y² − (dxz + dyz)/2 − dz² is +0.01, with z along the axis of Vzz. These counts move charge from anions to cations, so they compare only between sites with like neighbours, and to about 0.03 electron. A positive imbalance makes Vzz more positive, but uneven p orbitals, which aren't counted, often outweigh it.", "The isomer shift is against a source in Pt, from the density at the nucleus by a straight line that is fitted to the measured shifts of 12 sites. It misses those by nearly a fifth of their range, so the shift isn't given as a value."]}, "run_times": {"this_property": ["r²SCAN single point with electric field gradients (10 atoms, 1,960 k-points): 4.7 min on 4 vCPUs (Intel Xeon).", "r²SCAN single point with electric field gradients on a coarser k-mesh as a check (10 atoms, 864 k-points): 43 s on 4 vCPUs (Intel Xeon).", "r²SCAN single point (10 atoms, 432 k-points): 31 s on 4 vCPUs (AMD EPYC).", "Together these used 24 vCPU-minutes."]}}